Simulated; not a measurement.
{"formula": "Ag4Al3", "space_group": "P-1", "property": "plasma frequency and Fermi velocity", "method": {"name": "r²SCAN", "program": "The DFT code and BoltzTraP2 26.3.1", "known_error": "In our tests on 28 metals, its plasma frequencies missed the measured ones by 13% in the median and were mostly too high, most of all in the magnets Fe and FeSn, at 1.7 and 2.6 times the measured."}, "notes": ["BoltzTraP2 interpolated the bands from 2882 irreducible k-points. The sums over the Fermi surface are at 300 K, without spin–orbit coupling. The plasma frequency is Drude's, unscreened. All electrons are taken to have one mean free path λ, which isn't calculated. Correlations that make electrons heavier are left out."], "values": {"plasma_frequency_eV": 6.54, "rms_fermi_velocity_1e5_m_per_s": 11.0, "resistivity_times_mean_free_path_1e-16_ohm_m2": 13.2, "lowest_plasma_frequency_eV": 5.97, "highest_plasma_frequency_eV": 7.15, "resistivity_times_mean_free_path_along_best_axis_1e-16_ohm_m2": 11.2, "resistivity_times_mean_free_path_along_worst_axis_1e-16_ohm_m2": 15.5}, "structure": {"cell": {"a": 4.836, "b": 4.976, "c": 5.028, "alpha": 102.09, "beta": 99.15, "gamma": 98.98}, "sites": [["Ag", "2i", 0.2792, 0.5574, 0.1505], ["Ag", "2i", 0.4134, 0.8599, 0.7139], ["Al", "1a", 0, 0, 0], ["Al", "2i", 0.1491, 0.2829, 0.5763]], "relaxed_in": "r²SCAN", "starting_structure": "a calculated one from the Alexandria database"}, "ground_state": {"method": "r²SCAN", "program": "dft", "energy_above_hull_meV_per_atom": 29, "magnetic_order": "none"}, "notes_on_the_results": {"notes": ["The plasma frequency is 7.15 eV at 17° from [110], 6.44 at 24° from [10−1] and 5.97 at 18° from [101], with a root mean square of 6.54. On their own k-mesh, these sums have 0.22 states per eV and atom at the Fermi level.", "The resistivity times λ is 11.2 × 10⁻¹⁶ Ω m² at 18° from [110], 13.6 at 26° from [10−1] and 15.5 at 18° from [101], with a harmonic mean of 13.2.", "The remaining notes are on the crystal's structure and ground state.", "Another structure of this formula, one from Alexandria in space group Immm, lies 17 meV per atom below the crystal."]}, "run_times": {"this_property": ["r²SCAN single point with band energies, 6 runs (7 atoms, 420 k-points): from 7 s (bands at 379 k-points) to 31 s (bands at 1,441 k-points) on 16 vCPUs, summing to 92 s.", "BoltzTraP2, band interpolation and Boltzmann transport, 3 runs (7 atoms): from 9 s (4 bands, 379 irreducible k-points) to 47 s (5 bands, 2,882 irreducible k-points) on 4 vCPUs (AMD EPYC), summing to 66 s.", "Together these used 29 vCPU-minutes."]}}